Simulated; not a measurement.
{"series": "Core levels after adsorption of water and the alcohols, ROH, on bare Cu(100)", "what_changes": "the group R", "about": "These values are gathered from the members' own records, and the series may have further members that aren't given here. A pair of members is compared in the methods that have both. The methods disagree on it if two put it in opposite orders, each by more than any stated margin, and it's otherwise too close to tell if one is within that margin. Signs are counted likewise. A percentage is null where the mean size is within the margin. Agreement between methods doesn't show that they're right.", "quantities": [{"quantity": "O 1s binding energy from the Fermi level, in eV", "methods_and_checks": ["Plane-wave PAW DFT in VASP 6.6.1, as the difference of total energies with and without a core hole, corrected on a surface for the hole's periodic images. Each functional takes the same structure, which r²SCAN+rVV10 in our DFT code relaxed, mostly from a learned potential's proposal. Each element's binding energies are tied to one measured line, so the functionals' agreement on their size shows little, and it's their changes between members that test them. The runs have a frozen core, and on our test molecules r²SCAN's 2p shifts of Al, Si, P and S were on average 6 to 7% larger than all-electron PySCF's, by up to 0.6 eV, and some metals' were off by as large a share or more. A small shift whose initial- and final-state parts nearly cancel can be off by a larger one. A member with unlike atoms of an element gives the sort that its note names. Unless the quantity names an element, that atom can be of another element from one member to the next, as the one that binds comes first. Outside metals each face has its own zero, its vacuum level, so a change of binding energy between faces includes that of their potentials, and spectra wouldn't show it as it stands. Members can differ in their site and coverage, and their own records have the known errors."], "members": [{"member": "H2O", "note": "1s of O in H2O, bonded to 2 H, and to Cu of the surface", "r²SCAN": 533.38, "RPBE": 533.28, "PBEsol": 533.24}, {"member": "EtOH", "note": "1s of O in EtOH, bonded to H and C, and to Cu of the surface", "r²SCAN": 533.0, "RPBE": 532.97, "PBEsol": 532.95}, {"member": "iPrOH", "note": "1s of O in iPrOH, bonded to H and C, and to 2 Cu of the surface", "r²SCAN": 533.37, "RPBE": 533.33, "PBEsol": 533.34}], "agreement": {"margin": 0.1, "all methods": {"on_each_member's_sign": {"agree": 3, "disagree": 0}, "on_each_pair's_order": {"agree": 2, "disagree": 0, "too_close_to_tell": 1}}, "RPBE against r²SCAN": {"on_each_member's_sign": {"agree": 3, "disagree": 0}, "on_each_pair's_order": {"agree": 2, "disagree": 0, "too_close_to_tell": 1}, "mean_difference": -0.0567, "mean_absolute_difference_as_percent_of_the_mean_size": 0.0, "mean_absolute_difference_in_changes_between_members_as_percent_of_their_mean_size": 18.4}, "PBEsol against r²SCAN": {"on_each_member's_sign": {"agree": 3, "disagree": 0}, "on_each_pair's_order": {"agree": 2, "disagree": 0, "too_close_to_tell": 1}, "mean_difference": -0.0733, "mean_absolute_difference_as_percent_of_the_mean_size": 0.0, "mean_absolute_difference_in_changes_between_members_as_percent_of_their_mean_size": 28.9}}}, {"quantity": "shift of the named atom's line from the free molecule's, in eV", "methods_and_checks": ["Plane-wave PAW DFT in VASP 6.6.1, as the difference of total energies with and without a core hole, corrected on a surface for the hole's periodic images. Each functional takes the same structure, which r²SCAN+rVV10 in our DFT code relaxed, mostly from a learned potential's proposal. Each element's binding energies are tied to one measured line, so the functionals' agreement on their size shows little, and it's their changes between members that test them. The runs have a frozen core, and on our test molecules r²SCAN's 2p shifts of Al, Si, P and S were on average 6 to 7% larger than all-electron PySCF's, by up to 0.6 eV, and some metals' were off by as large a share or more. A small shift whose initial- and final-state parts nearly cancel can be off by a larger one. A member with unlike atoms of an element gives the sort that its note names. Unless the quantity names an element, that atom can be of another element from one member to the next, as the one that binds comes first. Outside metals each face has its own zero, its vacuum level, so a change of binding energy between faces includes that of their potentials, and spectra wouldn't show it as it stands. Members can differ in their site and coverage, and their own records have the known errors."], "members": [{"member": "H2O", "note": "1s of O in H2O, bonded to 2 H, and to Cu of the surface; counted from free H2O's O bonded to 2 H", "r²SCAN": -1.93, "RPBE": -2.24, "PBEsol": -1.98}, {"member": "EtOH", "note": "1s of O in EtOH, bonded to H and C, and to Cu of the surface; counted from free EtOH's O bonded to H and C", "r²SCAN": -1.17, "RPBE": -1.39, "PBEsol": -1.2}, {"member": "iPrOH", "note": "1s of O in iPrOH, bonded to H and C, and to 2 Cu of the surface; counted from free iPrOH's O bonded to H and C", "r²SCAN": -0.54, "RPBE": -0.75, "PBEsol": -0.54}], "agreement": {"margin": 0.1, "all methods": {"on_each_member's_sign": {"agree": 3, "disagree": 0}, "on_each_pair's_order": {"agree": 3, "disagree": 0}}, "RPBE against r²SCAN": {"on_each_member's_sign": {"agree": 3, "disagree": 0}, "on_each_pair's_order": {"agree": 3, "disagree": 0}, "mean_difference": -0.247, "mean_absolute_difference_as_percent_of_the_mean_size": 20.3, "mean_absolute_difference_in_changes_between_members_as_percent_of_their_mean_size": 7.2}, "PBEsol against r²SCAN": {"on_each_member's_sign": {"agree": 3, "disagree": 0}, "on_each_pair's_order": {"agree": 3, "disagree": 0}, "mean_difference": -0.0267, "mean_absolute_difference_as_percent_of_the_mean_size": 2.2, "mean_absolute_difference_in_changes_between_members_as_percent_of_their_mean_size": 3.6}}}, {"quantity": "shift from the substrate's own line, of a surface atom that the species has changed, in eV", "methods_and_checks": ["Plane-wave PAW DFT in VASP 6.6.1, as the difference of total energies with and without a core hole, corrected on a surface for the hole's periodic images. Each functional takes the same structure, which r²SCAN+rVV10 in our DFT code relaxed, mostly from a learned potential's proposal. Each element's binding energies are tied to one measured line, so the functionals' agreement on their size shows little, and it's their changes between members that test them. The runs have a frozen core, and on our test molecules r²SCAN's 2p shifts of Al, Si, P and S were on average 6 to 7% larger than all-electron PySCF's, by up to 0.6 eV, and some metals' were off by as large a share or more. A small shift whose initial- and final-state parts nearly cancel can be off by a larger one. A member with unlike atoms of an element gives the sort that its note names. Unless the quantity names an element, that atom can be of another element from one member to the next, as the one that binds comes first. Outside metals each face has its own zero, its vacuum level, so a change of binding energy between faces includes that of their potentials, and spectra wouldn't show it as it stands. Members can differ in their site and coverage, and their own records have the known errors."], "members": [{"member": "H2O", "note": "2p3/2 of surface Cu bonded to 8 Cu, and to O of the species", "r²SCAN": -0.47, "RPBE": -0.48, "PBEsol": -0.48}, {"member": "EtOH", "note": "2p3/2 of surface Cu bonded to 8 Cu, and to O of the species", "r²SCAN": -0.47, "RPBE": -0.48, "PBEsol": -0.48}, {"member": "iPrOH", "note": "2p3/2 of surface Cu bonded to 8 Cu, and to O of the species", "r²SCAN": -0.4, "RPBE": -0.41, "PBEsol": -0.42}], "agreement": {"margin": 0.1, "all methods": {"on_each_member's_sign": {"agree": 3, "disagree": 0}, "on_each_pair's_order": {"agree": 0, "disagree": 0, "too_close_to_tell": 3}}, "RPBE against r²SCAN": {"on_each_member's_sign": {"agree": 3, "disagree": 0}, "on_each_pair's_order": {"agree": 0, "disagree": 0, "too_close_to_tell": 3}, "mean_difference": -0.01, "mean_absolute_difference_as_percent_of_the_mean_size": 2.2, "mean_absolute_difference_in_changes_between_members_as_percent_of_their_mean_size": null}, "PBEsol against r²SCAN": {"on_each_member's_sign": {"agree": 3, "disagree": 0}, "on_each_pair's_order": {"agree": 0, "disagree": 0, "too_close_to_tell": 3}, "mean_difference": -0.0133, "mean_absolute_difference_as_percent_of_the_mean_size": 3.0, "mean_absolute_difference_in_changes_between_members_as_percent_of_their_mean_size": null}}}, {"quantity": "C 1s binding energy from the Fermi level, in eV", "methods_and_checks": ["Plane-wave PAW DFT in VASP 6.6.1, as the difference of total energies with and without a core hole, corrected on a surface for the hole's periodic images. Each functional takes the same structure, which r²SCAN+rVV10 in our DFT code relaxed, mostly from a learned potential's proposal. Each element's binding energies are tied to one measured line, so the functionals' agreement on their size shows little, and it's their changes between members that test them. The runs have a frozen core, and on our test molecules r²SCAN's 2p shifts of Al, Si, P and S were on average 6 to 7% larger than all-electron PySCF's, by up to 0.6 eV, and some metals' were off by as large a share or more. A small shift whose initial- and final-state parts nearly cancel can be off by a larger one. A member with unlike atoms of an element gives the sort that its note names. Unless the quantity names an element, that atom can be of another element from one member to the next, as the one that binds comes first. Outside metals each face has its own zero, its vacuum level, so a change of binding energy between faces includes that of their potentials, and spectra wouldn't show it as it stands. Members can differ in their site and coverage, and their own records have the known errors."], "members": [{"member": "EtOH", "note": "1s of C in EtOH, bonded to 2 H, O and C", "r²SCAN": 286.64, "RPBE": 286.58, "PBEsol": 286.48}, {"member": "iPrOH", "note": "1s of C in iPrOH, bonded to H, O and 2 C", "r²SCAN": 286.88, "RPBE": 286.8, "PBEsol": 286.76}], "agreement": {"margin": 0.1, "all methods": {"on_each_member's_sign": {"agree": 2, "disagree": 0}, "on_each_pair's_order": {"agree": 1, "disagree": 0}}, "RPBE against r²SCAN": {"on_each_member's_sign": {"agree": 2, "disagree": 0}, "on_each_pair's_order": {"agree": 1, "disagree": 0}, "mean_difference": -0.07, "mean_absolute_difference_as_percent_of_the_mean_size": 0.0, "mean_absolute_difference_in_changes_between_members_as_percent_of_their_mean_size": 8.3}, "PBEsol against r²SCAN": {"on_each_member's_sign": {"agree": 2, "disagree": 0}, "on_each_pair's_order": {"agree": 1, "disagree": 0}, "mean_difference": -0.14, "mean_absolute_difference_as_percent_of_the_mean_size": 0.0, "mean_absolute_difference_in_changes_between_members_as_percent_of_their_mean_size": 16.7}}}]}